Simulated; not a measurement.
{"formula": "Zn2MoO4(TeO3)", "space_group": "P2_1", "property": "relaxed structure and formation energy", "method": {"name": "r²SCAN", "program": "dft", "known_error": "On oxides and halides in our tests, it missed measured formation enthalpies by 0.07 eV per atom and volumes by 1% on average. Its competing phases and elements may have used any of our builds. Put on one zero, their energies agreed within 0.13 meV per atom in nine of ten, but about one magnetic run in fifty ended in another state."}, "notes": ["A learned potential took the relaxation's first steps, and DFT finished it. No distortion of lower symmetry was looked for, except any that an order of spins or orbitals brings, so the crystal may be unstable against one.", "The values with spin–orbit coupling rest on a further run, with no atom moved. All the others leave it out.", "The hull is built from a list of measured and predicted phases of these elements, in the same method. Most of those were relaxed by a learned potential and then loosely by DFT, which in a few left the potential's cell as it was.", "In our tests the cohesive energies of 22 transition metals missed by 0.4 eV per atom on average, and a compound carries its elements' errors in proportion.", "A label such as Zn1 counts that element's sites, in the structure's order.", "The formation energy is relative to hcp Zn, bcc Mo, trigonal Te and O₂ molecules.", "Our list of phases has no other structure of this formula, so none was compared.", "In a wide-gap oxide of Ti, V, Nb, Ta, Mo or W, the gap in r²SCAN is typically 0 to 15% below the measured edge of absorption, by our tests."], "values": {"formation_energy_eV_per_atom": -1.694, "energy_above_hull_meV_per_atom": 0, "cohesive_energy_eV_per_atom": 4.49, "band_gap_eV": 3.82, "gap_is_direct": false, "least_direct_gap_eV": 3.84, "density_g_per_cm3": 4.96, "volume_Å3_per_atom": 14.18, "magnetic_order": "none", "formation_energy_with_spin_orbit_eV_per_atom": -1.689, "band_gap_with_spin_orbit_eV": 3.81, "least_direct_gap_with_spin_orbit_eV": 3.84, "dimensions_of_bonding": 3, "is_polar": true, "nearest_neighbours_Å": {"Mo–O": 1.76, "Te–O": 1.89, "Zn–O": 1.93}, "neighbours": {"Zn1": "6 O at 2.01 to 2.18 Å [ZnO₆ octahedron, angles 74 to 105°]", "Zn2": "4 O (1 at 1.93, 1 at 1.95 and 2 at 1.97 Å) [ZnO₄ tetrahedron, angles 98 to 124°]", "Mo": "4 O (2 at 1.76, 1 at 1.77 and 1 at 1.79 Å) [MoO₄ tetrahedron]", "Te": "3 O (2 at 1.89 and 1 at 1.90 Å) [TeO₃ trigonal pyramid]", "O1 and O2": "1 Te at 1.89 Å and 2 Zn (1 at 1.93 to 1.95 and 1 at 2.17 to 2.18 Å)", "O3, O4, O6 and O7": "1 Mo at 1.76 to 1.79 Å and 1 Zn at 1.97 to 2.15 Å (Mo–O–Zn 122 to 148°)", "O5": "1 Te at 1.90 Å and 2 Zn at 1.97 and 2.10 Å"}, "shortest_distances_of_other_pairs_Å": {"Zn–Mo": 3.45, "Zn–Zn": 3.53}, "lowest_mixture_of_other_formulas": [{"formula": "ZnMoO4", "space_group": "P2/c", "share_of_atoms": 0.545, "formation_energy_eV_per_atom": -1.983, "structure_is_from": "the Materials Project"}, {"formula": "Zn2Te3O8", "space_group": "C2/c", "share_of_atoms": 0.394, "formation_energy_eV_per_atom": -1.279, "structure_is_from": "the Materials Project"}, {"formula": "ZnO", "space_group": "P6_3mc", "share_of_atoms": 0.061, "formation_energy_eV_per_atom": -1.636, "structure_is_from": "the Materials Project"}], "energy_above_that_mixture_meV_per_atom": -9}, "measured": ["Measured at 293 K: a = 5.178 Å, b = 8.409 Å, c = 7.241 Å and β = 99.35° (Nguyen et al., Inorganic Chemistry, 2011; COD 4325287). The relaxed volume is 0.3% larger. In the measured cell, the relaxed fractional coordinates put every atom within 0.04 Å of its measured place.", "Measured: density 4.978 g/cm³ (monoclinic, from X-ray cell).", "Measured: volume 14.14 Å³/atom (293 K, diffraction)."], "structure": {"cell": {"a": 5.163, "b": 8.43, "c": 7.267, "beta": 99.53}, "sites": [["Zn", "2a", 0.0233, 0, 0.2616], ["Zn", "2a", 0.4476, 0.176, 0.9859], ["Mo", "2a", 0.4227, 0.67, 0.4832], ["Te", "2a", 0.0141, 0.8886, 0.8574], ["O", "2a", 0.1882, 0.346, 0.954], ["O", "2a", 0.2057, 0.6972, 0.8689], ["O", "2a", 0.2212, 0.5204, 0.5522], ["O", "2a", 0.2454, 0.8484, 0.4473], ["O", "2a", 0.2522, 0.9891, 0.0487], ["O", "2a", 0.2872, 0.1935, 0.3453], ["O", "2a", 0.4966, 0.1096, 0.7337]], "relaxed_in": "r²SCAN", "before_relaxation": {"source": "a measured one from the Crystallography Open Database", "space_group": "P2_1", "cell": {"a": 5.178, "b": 8.409, "c": 7.241, "beta": 99.35}, "sites": [["Zn", "2a", 0.022, 0, 0.2605], ["Zn", "2a", 0.4488, 0.1796, 0.9894], ["Mo", "2a", 0.4222, 0.6718, 0.4842], ["Te", "2a", 0.0161, 0.8909, 0.855], ["O", "2a", 0.1885, 0.3497, 0.9567], ["O", "2a", 0.2038, 0.6986, 0.8655], ["O", "2a", 0.2233, 0.5185, 0.551], ["O", "2a", 0.2439, 0.848, 0.4499], ["O", "2a", 0.2551, 0.9883, 0.0461], ["O", "2a", 0.2916, 0.1963, 0.3427], ["O", "2a", 0.4939, 0.1125, 0.7319]]}}, "notes_on_the_results": {"notes": ["Through its 6 O, Zn1 shares an edge with 1 Te, and corners with 3 Zn (Zn–O–Zn 121 to 141°), 3 Mo and 1 Te. Through its 4 O, Zn2 shares corners with 3 Zn (Zn–O–Zn 121 to 141°), 1 Mo and 3 Te. Through its 4 O, Mo shares corners with 4 Zn. Through its 3 O, Te shares an edge with 1 Zn, and corners with 4 Zn.", "The ZnMoO₄ in the mixture lies 2 meV per atom below a measured form, which is in space group P-1 (COD 1528282).", "The relaxed crystal is itself among the listed phases, one from the Materials Project, and the Materials Project or the COD lists a sample in its space group.", "No moments survive from a start with parallel spins.", "The band gap is indirect, from a point near k = (0, 0.33, 0) to Γ. At their nearest, the two edges' k-points lie 0.25 Å⁻¹ apart. The least direct gap lies at Γ. Here k is in the reciprocal axes of the conventional cell."]}, "run_times": {"relaxation_and_ground_state": ["The learned potential PET-MAD, first guess at the structure, which DFT may not use (22 atoms): 12 s on 4 vCPUs (AMD EPYC).", "r²SCAN single point, 2 runs (22 atoms): 12 s (20 k-points) and 31 s (36 k-points, spin-polarised) on 4 vCPUs (AMD EPYC).", "r²SCAN single point (22 atoms, 120 k-points): 14 s on 16 vCPUs (AMD EPYC).", "r²SCAN relaxation (22 atoms, 36 k-points, 7 steps): 17 s on 16 vCPUs (AMD EPYC).", "r²SCAN single point with band energies (22 atoms, 36 k-points, bands at 95 k-points): 23 s on 16 vCPUs (AMD EPYC).", "r²SCAN single point with band energies (22 atoms, 36 k-points, bands at 14 k-points): 23 s on 4 vCPUs (AMD EPYC).", "r²SCAN+SOC single point with band energies (22 atoms, 20 k-points, bands at 14 k-points): 26 s on 16 vCPUs (AMD EPYC).", "Together these used 27 vCPU-minutes."]}}